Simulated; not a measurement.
{"formula": "Ba3Mg2Sb4", "space_group": "C2/m", "property": "electric field gradients and quadrupole couplings", "method": {"name": "r²SCAN+rVV10", "program": "dft", "known_error": "In our tests on 74 crystals, 83 quadrupole couplings of various elements lay typically 10% from the measured ones, and within 25% four times in five, though small ones can be far off."}, "notes": ["The gradients are for atoms at rest. Vzz is the tensor's principal value of largest size. A coupling is the size of eQVzz/h, for the isotope's tabulated quadrupole moment Q (Stone, IAEA, INDC(NDS)-0833, 2021). A site's number counts its element's sites in the structure's order.", "Spin–orbit coupling is left out, which can move the gradients at and beside Sb. In our tests it moved some heavy elements' by next to nothing, and Bi's in Bi₂Se₃ by over half."], "caution": "Some of these results are doubtful; see the notes after them.", "structure": {"cell": {"a": 18.062, "b": 4.847, "c": 7.8, "beta": 112.28}, "sites": [["Ba", "2a", 0, 0, 0], ["Ba", "4i", 0.1403, 0, 0.5727], ["Mg", "4i", 0.3234, 0, 0.024], ["Sb", "4i", 0.2076, 0, 0.1935], ["Sb", "4i", 0.4892, 0, 0.3102]], "relaxed_in": "r²SCAN+rVV10", "starting_structure": "a calculated one from the Open Quantum Materials Database"}, "values": {"sites": {"Ba1": {"Vzz_1e21_V_per_m2": 7.28, "asymmetry": 0.55, "isotope": "137Ba", "quadrupole_coupling_size_MHz": 41.5, "highest_NQR_line_MHz": 21.8}, "Ba2": {"Vzz_1e21_V_per_m2": 2.79, "asymmetry": 0.39, "isotope": "137Ba", "quadrupole_coupling_size_MHz": 15.9, "highest_NQR_line_MHz": 8.15}, "Mg": {"Vzz_1e21_V_per_m2": 0.5, "asymmetry": 0.87, "isotope": "25Mg", "quadrupole_coupling_size_MHz": 2.41, "highest_NQR_line_MHz": 0.653}, "Sb1": {"Vzz_1e21_V_per_m2": -5.07, "asymmetry": 0.41, "Vzz_axis": "at 42° to its shortest bond (to Mg)", "isotope": "121Sb", "quadrupole_coupling_size_MHz": 66.6, "highest_NQR_line_MHz": 19.4}, "Sb2": {"Vzz_1e21_V_per_m2": 41.4, "asymmetry": 0.28, "Vzz_axis": "towards a neighbouring Sb", "isotope": "121Sb", "quadrupole_coupling_size_MHz": 544, "highest_NQR_line_MHz": 161}}}, "ground_state": {"method": "r²SCAN+rVV10", "program": "dft", "energy_above_hull_meV_per_atom": 0, "magnetic_order": "none"}, "notes_on_the_results": {"notes": ["By Löwdin's projections, Sb1's p orbital along the axis of Vzz holds 1.47 electrons, and the two across it 1.48 each on average; Sb2's p orbital along the axis of Vzz holds 0.97 electrons, and the two across it 1.45 each on average. These counts move charge from anions to cations, so they compare only between sites with like neighbours, and to about 0.03 electron. In our tests such counts followed large changes of a gradient, but not always those of about 10%.", "At Ba1, Ba2 and Mg, a coarser mesh of k-points may change the gradient by up to a quarter, or by 0.04 × 10²¹ V/m² where it is small.", "Where the asymmetry is near 1, Vzz's sign and axis say little.", "The remaining notes are on the crystal's structure and ground state.", "The ground state's bands, in r²SCAN+rVV10, touch or overlap only slightly, and that functional can close a real gap."]}, "run_times": {"this_property": ["r²SCAN+rVV10 single point with electric field gradients, 2 runs (9 atoms): 18 s (648 k-points) and 39 s (1,617 k-points) on 16 vCPUs (AMD EPYC).", "r²SCAN+rVV10 single point (9 atoms, 300 k-points): 16 s on 16 vCPUs (AMD EPYC).", "Together these used 19 vCPU-minutes."]}}